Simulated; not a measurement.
{"step": "CH2N* → HCN* + H*", "face": "θ-CuAl₂(001)", "about": "Part of a network of reactions for the thermal atomic layer deposition of CuAl2 on itself. The slab was cut from the crystal at rev-vdW-DF2's lattice (a = 6.044, c = 4.870 Å), and is 7.1 Å thick, with its lowest 55% of atoms held and Al outermost. In rev-vdW-DF2 it had the lowest surface energy of 29 endings of 9 low-index faces that aren't polar, each in its smallest cell, at chemical potentials midway between those of the film's equilibria with its two neighbouring solids. In rev-vdW-DF2's tests of this slab with Cl, CO and an adatom, a finer k-mesh than the energies' moved an energy of adsorption by up to 0.07 eV (5.8%), a wider cell (where the site was the same) by 0.02 eV (1.8%), and more held layers by 0.10 eV (8.0%), where the percentages are of those energies' mean size. The film is taken to be this form of the crystal, though it may grow in another, or be amorphous.", "method": "Plane-wave PAW DFT in our DFT code. rev-vdW-DF2 made the structures and vibrations, from starts that learned potentials proposed, and r²SCAN+rVV10, optB88-vdW and RPBE are single points on those structures. optB88-vdW is close kin to rev-vdW-DF2, so their agreement shows little, and RPBE has no dispersion, so it binds large fragments too weakly. A star marks what is adsorbed. Each fragment is alone in its cell on a clean face, where a film that grows is crowded and rough. Energies are electronic, with no zero-point energy unless they say so. The slab is Al64Cu24, with its lowest 48 atoms held, in a cell of 1.46 nm² by 22.5 Å, with a dipole correction. Its k-mesh is 3×3 for structures and 3×3 for energies, which are extrapolated from a Gaussian smearing of 0.2 eV. Each energy had a search for lower electronic states. rev-vdW-DF2's also tested for a magnet, and the other methods have spin only where it found one. Wavenumbers are with the slab held still, so by the reduced mass the stretch of a bond to one of its atoms is too low, by up to about half where that atom is much the lighter. Reactants and products are each at their lowest found, and apart, from runs that aren't among those timed here. Atoms count as bonded within 1.22 times the sum of their covalent radii plus 0.1 Å, and hollows of different stacking aren't told apart.", "search": "The learned potential PET-MAD began 18 scans and 40 guesses with the bonds half made, and refined the lowest, which it also tried at 24 other places. Another learned potential climbed from 32 copies of the lowest tops. DFT tried 2 of the lowest paths, and a lower one may exist. Moves between sites and conformers are taken to be faster than the step. One calculator jumped between all these structures, which is the likely cause of any warning on its trajectory's energy.", "known_errors": ["Against 15 barriers of small molecules on Ru, Rh, Ir and NiAl, derived from measurements (three are those of functionals that match molecular beams, one of them RPBE), the mean absolute error was 0.41 eV (46% of the mean size) in rev-vdW-DF2, 0.50 (55%) in r²SCAN+rVV10, 0.35 (39%) in optB88-vdW and 0.16 (18%) in RPBE. On average rev-vdW-DF2 put the 7 from the gas 0.56 eV (77%) too low, the 5 splittings on the surface 0.29 eV (31%) too low and the 3 recombinations 0.28 eV (22%) too high. In rev-vdW-DF2, 29 differences between them of over 0.2 eV (0.87 on average) were 58% off, and 86% had the right sign. So rev-vdW-DF2 missed our pass mark (0.2 eV and 25%, with differences under 50% off and 85% right in sign). RPBE met it. Trends between faces are barely tested. No measured case had a halogen, a precursor or a large ligand, or was on Mo or a silicide.", "A random 162 steps were searched again on PET-MAD alone, about three times as hard and from another seed. In rev-vdW-DF2 its top was over 0.1 eV lower (about 14% of a typical barrier) in 24, and that much higher in 11. Only 10 of the lower ones were converged saddles that lead to the products, and those were at most 0.5 eV lower.", "As a test of the program alone, VASP made r²SCAN+rVV10 single points on the same structures for 1099 steps of smaller fragments without spin. Its barriers differed from our DFT code's by a mean 0.004 eV (0.6% of their mean size), and by at most 0.03."], "outcome": "The top is a saddle that was converged on DFT's forces, with a negative curvature along its mode. DFT relaxations from its two sides gave the structures before and after it. Those could stop at 0.05 eV/Å, so either may be a shelf and no true minimum.", "top_above_the_reactants_eV": {"rev-vdW-DF2": 1.29, "r²SCAN+rVV10": 1.4, "optB88-vdW": 1.21, "RPBE": 1.33, "range": "0.19 eV, 15% of their mean size (0.19 eV without RPBE)"}, "reaction_energy_eV": {"rev-vdW-DF2": 0.9, "r²SCAN+rVV10": 1.16, "optB88-vdW": 0.76, "RPBE": 0.92, "range": "0.40 eV, 43% of their mean size (0.40 eV without RPBE)", "signs": "agree"}, "rates": {"about": "By transition-state theory, at kT/h over the highest in free energy of the top and the two sides, with no tunnelling, diffusion or count of equivalent paths. Where two fragments meet, a constant is per site, and is to be multiplied by both coverages. The adsorbate's atoms vibrate harmonically on a rigid slab, with imaginary modes and those under 50 cm⁻¹ raised to that, which understates the entropy of what is loosely bound.", "°C": [200, 300, 400], "forward": {"rev-vdW-DF2_zero_point_change_to_the_top_eV": -0.17, "rev-vdW-DF2_prefactor_over_the_top_at_300_°C_per_s": "1.1e+13", "log10_rate_constant_per_s": {"rev-vdW-DF2": [1.1, 3.3, 4.8], "r²SCAN+rVV10": [-0.1, 2.3, 3.9], "optB88-vdW": [2.0, 4.0, 5.4], "RPBE": [0.7, 2.9, 4.5], "range": [2.1, 1.7, 1.5], "range_without_RPBE": [2.1, 1.7, 1.5]}}, "backward": {"rev-vdW-DF2_zero_point_change_to_the_top_eV": -0.01, "rev-vdW-DF2_prefactor_over_the_top_at_300_°C_per_s": "8.9e+12", "log10_rate_constant_per_s": {"rev-vdW-DF2": [9.0, 9.7, 10.2], "r²SCAN+rVV10": [10.5, 10.9, 11.2], "optB88-vdW": [8.3, 9.1, 9.7], "RPBE": [8.8, 9.5, 10.1], "range": [2.2, 1.8, 1.5], "range_without_RPBE": [2.2, 1.8, 1.5]}}}, "in_rev-vdW-DF2": {"apart": {"CH2N*": "C to 1 Al; N to 2 Al", "HCN*": "C to 2 Al; N to 2 Al", "H*": "H to 1 Al"}, "along_the_path": {"before": {"eV_against_the_top_on_the_structures_mesh": -1.16, "parting_C1–H2_Å": 1.1, "bonded": "C to 1 Al; N to 3 Al"}, "top": {"eV_against_the_top_on_the_structures_mesh": 0.0, "parting_C1–H2_Å": 1.96, "bonded": "C to 1 Al; H to 1 Al; N to 2 Al"}, "after": {"eV_against_the_top_on_the_structures_mesh": -0.07, "parting_C1–H2_Å": 2.65, "bonded": "C to 1 Al; H to 1 Al; N to 2 Al"}}, "at_the_top": {"bonds_to_the_slab_Å": {"C1–Al(s)": [2.01], "H2–Al(s)": [1.66], "N4–Al(s)": [1.89, 1.96]}, "own_bonds_Å": {"C1–H3": 1.1, "C1–N4": 1.34}, "bader_charge_e": -2.41, "bader_charges_e": {"C1": -0.07, "H2": -0.61, "H3": 0.05, "N4": -1.77}, "work_function_eV": {"clean": 4.06, "with_it": 4.08}, "largest_move_of_a_slab_atom_Å": 0.85, "wavenumbers_cm-1": "458i 237 293 357 421 495 575 711 1186 1226 1562 2932", "structure_Å": "C1 0.00 0.00 1.81; H2 -1.71 0.95 1.67; H3 -0.29 0.24 2.84; N4 -0.23 -1.23 1.34; Al(s) 0.94 1.09 0.40; Al(s) -2.37 1.58 0.29; Al(s) -1.71 -1.76 0.30; Al(s) 1.14 -2.12 0.25"}}, "doubts": ["Some of these results are doubtful; see the notes after them."], "notes_on_the_results": {"doubts": ["HCN* moves distant atoms of the slab by up to 0.57 Å, so its energy may include a change of the face itself.", "The top moves an atom of the slab by 0.85 Å, so it doesn't simply lie on the face as that was cut."]}, "run_times": ["a search for a fragment's poses with the learned potential PET-MAD (92 atoms): 264 s on 16 vCPUs (AMD EPYC).", "a search for a step's saddles with the learned potential PET-MAD (92 atoms): 962 s on 16 vCPUs (AMD EPYC).", "rev-vdW-DF2 search for a saddle and its ends in our DFT code, with the learned potential PET-MAD choosing the steps (92 atoms): 1,230 s on 16 vCPUs (AMD EPYC).", "rev-vdW-DF2 relaxation of a slab in our DFT code (88 atoms): 45 s on 16 vCPUs (AMD EPYC).", "rev-vdW-DF2 single point on a slab in our DFT code, with a search for lower electronic states, 3 runs (88 to 92 atoms): 23 to 335 s each on 16 vCPUs (AMD EPYC).", "r²SCAN+rVV10 single point on a slab in our DFT code, with a search for lower electronic states, 2 runs (88 to 92 atoms): 96 to 132 s each on 16 vCPUs (AMD EPYC).", "optB88-vdW single point on a slab in our DFT code, with a search for lower electronic states, 2 runs (88 to 92 atoms): 29 to 43 s each on 16 vCPUs (AMD EPYC).", "RPBE single point on a slab in our DFT code, with a search for lower electronic states, 2 runs (88 to 92 atoms): 28 to 47 s each on 16 vCPUs (AMD EPYC).", "searches for saddles and their ends with a learned potential, and not DFT (92 atoms): 30 s on one shared H100.", "rev-vdW-DF2 force constants of an adsorbate by finite differences in our DFT code (92 atoms): 771 s on 16 vCPUs (AMD EPYC)."]}